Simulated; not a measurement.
{"formula": "YZrCu3", "space_group": "Cmcm", "property": "relaxed structure and formation energy", "method": {"name": "r²SCAN", "program": "dft", "known_error": "On alloys and other crystals with few anions or none in our tests, it missed measured formation enthalpies by 0.05 eV per atom and volumes by 1.5% on average. Its competing phases and elements may have used any of our builds. Put on one zero, their energies agreed within 0.13 meV per atom in nine of ten, but about one magnetic run in fifty ended in another state."}, "notes": ["A learned potential took the relaxation's first steps, and DFT finished it. No distortion of lower symmetry was looked for, except any that an order of spins or orbitals brings, so the crystal may be unstable against one.", "The hull is built from a list of measured and predicted phases of these elements, in the same method. Most of those were relaxed by a learned potential and then loosely by DFT, which in a few left the potential's cell as it was.", "In our tests the cohesive energies of 22 transition metals missed by 0.4 eV per atom on average, and a compound carries its elements' errors in proportion.", "The states at the Fermi level are averaged over about 0.1 eV.", "A label such as Cu1 counts that element's sites, in the structure's order.", "The formation energy is relative to hcp Y (ferromagnetic in r²SCAN, unlike the real metal; the moments lower that metal by about 40 meV per Y atom), ω-Zr (lower in r²SCAN than its usual form) and fcc Cu.", "Our list of phases has no other structure of this formula, so none was compared."], "caution": "Some of these results are doubtful; see the notes after them.", "values": {"formation_energy_eV_per_atom": -0.181, "energy_above_hull_meV_per_atom": 33, "cohesive_energy_eV_per_atom": 4.48, "band_gap_eV": 0.0, "states_at_fermi_level_per_eV_per_atom": 0.7, "unenhanced_sommerfeld_coefficient_mJ_per_K2_per_mol_of_atoms": 1.66, "density_g_per_cm3": 6.91, "volume_Å3_per_atom": 17.81, "magnetic_order": "ferromagnetic", "kind_of_order_is_decided_in_this_method": false, "net_moment_μB_per_formula_unit": 0.33, "dimensions_of_bonding": 3, "is_polar": false, "nearest_neighbours_Å": {"Cu–Cu": 2.41, "Zr–Cu": 2.75, "Y–Cu": 2.95}, "neighbours": {"Y": "12 Cu at 2.95 to 3.08 Å and 2 Y at 3.44 Å", "Zr": "7 Cu (2 at 2.75, 1 at 2.79 and 4 at 2.81 Å) and 6 Zr (4 at 3.37 and 2 at 3.44 Å)", "Cu1": "3 Cu (1 at 2.45 and 2 at 2.50 Å), 2 Zr at 2.75 Å and 4 Y at 2.95 Å", "Cu2": "3 Cu (2 at 2.41 and 1 at 2.45 Å) and 6 Y (4 at 2.99 and 2 at 3.02 Å)", "Cu3": "2 Cu at 2.50 Å (113° apart), 5 Zr (1 at 2.79 and 4 at 2.81 Å) and 2 Y at 3.08 Å"}, "shortest_distances_of_other_pairs_Å": {"Y–Zr": 3.92}, "lowest_mixture_of_other_formulas": [{"formula": "Zr7Cu10", "space_group": "Cmce", "share_of_atoms": 0.486, "formation_energy_eV_per_atom": -0.183, "structure_is_from": "the Materials Project"}, {"formula": "YCu2", "space_group": "Imma", "share_of_atoms": 0.343, "formation_energy_eV_per_atom": -0.244, "structure_is_from": "the Materials Project"}, {"formula": "YCu", "space_group": "Pnma", "share_of_atoms": 0.171, "formation_energy_eV_per_atom": -0.242, "structure_is_from": "the Materials Project"}], "energy_above_that_mixture_meV_per_atom": 33}, "structure": {"cell": {"a": 3.44, "b": 24.824, "c": 4.171}, "sites": [["Y", "4c", 0, 0.0756, 0.25], ["Zr", "4c", 0, 0.7906, 0.25], ["Cu", "4c", 0, 0.377, 0.25], ["Cu", "4c", 0, 0.4755, 0.25], ["Cu", "4c", 0, 0.6783, 0.25]], "relaxed_in": "r²SCAN", "before_relaxation": {"source": "a calculated one from the Alexandria database", "space_group": "Cmcm", "cell": {"a": 3.392, "b": 25.188, "c": 4.24}, "sites": [["Y", "4c", 0, 0.0752, 0.25], ["Zr", "4c", 0, 0.7893, 0.25], ["Cu", "4c", 0, 0.3771, 0.25], ["Cu", "4c", 0, 0.4757, 0.25], ["Cu", "4c", 0, 0.6776, 0.25]]}}, "notes_on_the_results": {"notes": ["The magnetic order is undecided, since the lowest states are too close to rank with confidence. DFT often gives a metal weak moments that the real one lacks, so this one's may not be real."]}, "run_times": {"relaxation_and_ground_state": ["The learned potential PET-MAD, first guess at the structure, which DFT may not use (10 atoms): 12 s on 4 vCPUs (AMD EPYC).", "r²SCAN single point, 7 runs (10 atoms): from 14 s (200 k-points, light settings) to 69 s (200 k-points, spin-polarised, light settings) on 4 vCPUs (AMD EPYC), summing to 3.5 min.", "r²SCAN single point, 5 runs (spin-polarised): from 24 s (10 atoms, 540 k-points) to 65 s (20 atoms, 120 k-points, light settings) on 16 vCPUs (AMD EPYC), summing to 3.5 min.", "r²SCAN relaxation, 2 runs (10 atoms): 19 s (540 k-points, 5 steps) and 29 s (405 k-points, spin-polarised, 4 steps) on 16 vCPUs (AMD EPYC).", "r²SCAN single point with band energies (10 atoms, 540 k-points, bands at 239 k-points, spin-polarised): 37 s on 16 vCPUs (AMD EPYC).", "Together these used 94 vCPU-minutes."]}}